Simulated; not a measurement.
{"formula": "GdAs", "space_group": "Fm-3m", "property": "relaxed structure and ground state", "method": {"name": "PBE", "program": "dft", "in_general": "The crystal is relaxed with density functional theory in a plane-wave PAW code, using PBE, a GGA functional, with spin. DFT starts from a learned potential's guess (PET-MAD or PET-OMat) where that lies near the starting structure, and from the starting structure too where the guess goes far. A few collinear magnetic orders are tried wherever a moment survives, and the relaxation keeps the starting symmetry unless such an order lowers it. All this is at 0 K, for perfectly ordered crystals, without zero-point energy, spin–orbit coupling, a Hubbard U or long-range dispersion forces."}, "caution": "Some of these results are doubtful; see the notes after them.", "values": {"volume_Å3_per_atom": 25.57, "density_g_per_cm3": 7.54, "formation_energy_eV_per_atom": -1.539, "band_gap_eV": 0.0, "magnetic_order": "ferromagnetic", "net_spin_moment_μB_per_formula_unit": 6.99, "largest_atomic_spin_moment_μB": 6.94}, "structure": {"cell": {"a": 5.892}, "sites": [["Gd", "4a", 0, 0, 0], ["As", "4b", 0.5, 0.5, 0.5]], "relaxed_in": "PBE", "starting_structure": "a measured one from the Crystallography Open Database", "before_relaxation": {"space_group": "Fm-3m", "cell": {"a": 5.854}, "sites": [["Gd", "4a", 0, 0, 0], ["As", "4b", 0.5, 0.5, 0.5]]}}, "measured": ["Measured at an unlisted temperature: a = 5.854 Å (Wyckoff, Crystal Structures, volume 1, 1963; COD 9008637). The relaxed volume is 2.0% larger."], "notes_on_the_results": {"notes": ["Relaxed GdAs: space group Fm-3m, 2 atoms in the primitive cell, 25.57 Å³ per atom, 7.54 g/cm³", "Neighbours: Gd has 6 As at 2.95 Å [GdAs₆ octahedron]. As has 6 Gd at 2.95 Å.", "Formation energy: −1.539 eV per atom, from hcp Gd (space group P6_3/mmc, antiferromagnetic in PBE, unlike the real metal) and grey As (space group R-3m).", "Magnetism: undecided, since the lowest states are too close to rank with confidence. One has opposed spins and no net moment, and the results here are for another, which is ferromagnetic, with a net moment of 6.99 μB per formula unit (μ₀M = 1.594 T). The moments within atomic spheres, whose radii are about 0.4 of each atom's shortest bond and so grow with it, are Gd 6.94, As −0.06 μB.", "This is the lowest state found from four collinear starts. On the structure relaxed from parallel spins, rougher runs with fewer k-points give the states these energies in meV per Gd, by the share of Gd–Gd pairs that are opposed: parallel, 0; half at 4.17 Å and all at 5.89 Å, +0.8; 2/3 at 4.17 Å and none at 5.89 Å, +1.8; 2/3 at 4.17 Å and 1/3 at 5.89 Å, +3.2. With each relaxed and with the full k-points, the best other state lies 1.3 meV per Gd higher.", "Band gap (PBE): none, so it is a metal. Its electrons could fill whole bands, but these overlap the next by at least 1.16 eV. The density of states at the Fermi level, averaged over about 0.1 eV, is 0.09 per eV per atom. Its spin polarisation is 49%, in favour of the majority spin. It isn't a half-metal: the minority spin has a gap of 0.19 eV, but the Fermi level lies 0.11 eV above it."]}, "run_times": {"this_calculation": ["PBE single point, 5 runs (spin-polarised): from 3 s (2 atoms, 6×6×6 k-mesh) to 6 s (8 atoms, 256 k-points, light settings) on 4 vCPUs (AMD EPYC), summing to 20 s.", "PBE single point (8 atoms, 1,024 k-points, spin-polarised): 14 s on 16 vCPUs (AMD EPYC).", "PBE relaxation, 2 runs (2 atoms, spin-polarised): 7 s (12×12×12 k-mesh, 4 steps) and 7 s (16×16×16 k-mesh, 3 steps) on 4 vCPUs (AMD EPYC).", "PBE relaxation (4 atoms, 2,048 k-points, spin-polarised, 4 steps): 8 s on 16 vCPUs (AMD EPYC).", "PBE single point with band energies, 4 runs (2 atoms, 16×16×16 k-mesh, spin-polarised): from 6 s (bands at 5 k-points) to 7 s (bands at 145 k-points) on 4 vCPUs (AMD EPYC), summing to 25 s.", "Together these used 9.8 vCPU-minutes."]}}